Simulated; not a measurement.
{"formula": "SrNiNpS3", "space_group": "Cmcm", "property": "Mössbauer parameters", "of": {"nucleus": "237Np"}, "method": {"name": "r²SCAN", "program": "dft", "known_error": "In our tests its isomer shifts missed 6 measured ones by 6 mm/s on average, of a range of 92."}, "notes": ["The parameters are for atoms at rest. They are calculated with harder PAW data than usual. Velocities are for the γ ray of 59.54 keV. The coupling is eQVzz, for the ground level's tabulated quadrupole moment Q of +3886 mb (Stone, IAEA, INDC(NDS)-0833, 2021).", "The isomer shift is against NpAl₂, from the density at the nucleus by a straight line that is fitted to the measured shifts of 6 sites. So few sites, of which only one is in a metal, make the known error itself unsure. The one of Np(VI) was missed by 16 mm/s when it was left out of the fit. We haven't compared this nucleus's calculated couplings with measured ones.", "Spin–orbit coupling is left out, which can move the gradients at and beside Np. In our tests it moved some heavy elements' by next to nothing, and Bi's in Bi₂Se₃ by over half.", "The gradients are those of the magnetic state, whose order, uneven filling of the orbitals or slight distortion can give a site a gradient or an asymmetry that the structure's symmetry forbids.", "The remaining notes are on the crystal's structure and ground state.", "A partly filled 5f shell has several states in r²SCAN, and a calculation can end in one that is up to 0.1 eV per atom above the lowest, with another gap and another ranking of the magnetic orders.", "The ground state's moments on neptunium are the spins alone, without the orbital moments that spin–orbit coupling brings. The real moments on neptunium, and their order, may be quite different, or they may vanish.", "r²SCAN puts the filled 5f levels of neptunium too high and the empty ones too low, so the real gap may be much wider than r²SCAN's.", "The ground state's two gaps alone don't show whether spin–orbit coupling has inverted the bands.", "r²SCAN can choose the wrong magnetic order, or give one to a crystal that really has none."], "caution": "The crystal's structure or ground state is in some doubt; see the notes after the results.", "values": {"sites": {"Np": {"isomer_shift_mm_per_s": 8, "quadrupole_coupling_mm_per_s": null}}}, "structure": {"cell": {"a": 3.917, "b": 12.869, "c": 10.181}, "sites": [["Sr", "4c", 0, 0.2565, 0.25], ["Ni", "4c", 0, 0.5268, 0.25], ["Np", "4a", 0, 0, 0], ["S", "4c", 0, 0.9309, 0.25], ["S", "8f", 0, 0.3632, 0.5756]], "relaxed_in": "r²SCAN", "starting_structure": "a calculated one from the Alexandria database"}, "ground_state": {"method": "r²SCAN", "program": "dft", "energy_above_hull_meV_per_atom": 21, "magnetic_order": "ferrimagnetic", "kind_of_order_is_decided_in_this_method": false}, "notes_on_the_results": {"notes": ["At Np the calculation gives a quadrupole coupling eQVzz of +25.15 mm/s, from Vzz = +12.9 at 59° to its shortest bond (to S) and η = 0.40, with Vzz in 10²¹ V/m².", "No quadrupole coupling is given as a value, since the f shell may be partly filled, and this calculation can't be relied on for which of its orbitals are filled.", "No hyperfine field is given, since at Np it usually comes mostly from the 5f electrons' orbital moment, which needs spin–orbit coupling.", "The remaining notes are on the crystal's structure and ground state.", "The magnetic order is undecided, since the lowest states are too close to rank with confidence.", "The gap depends on the order: in r²SCAN and on the same k-points, another state, with opposed spins and no net moment, has a gap that is 0.12 eV wider."]}, "run_times": {"this_property": ["r²SCAN single point with electric field gradients (12 atoms, 180 k-points, spin-polarised, 800 eV cutoff): 45 s on 16 vCPUs (AMD EPYC)."]}}